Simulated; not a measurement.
{"formula": "SrAuSn", "space_group": "Pnma", "property": "Bader charges", "method": {"name": "r²SCAN, with Bader's analysis of the density", "program": "our DFT code", "known_error": "In our tests on over 100 crystals, our DFT code's and VASP's mean charges of an element differed by 0.01 e in the median, and by about 0.3 e at most, in perchlorates, where our DFT code's match a calculation with all the electrons."}, "notes": ["Sites are numbered by element in the order of the structure's list, and are given only where an element's atoms differ by 0.05 e or more.", "A Bader charge is not an oxidation state: in a salt it's usually smaller, and in an alloy it also counts how the atoms share the space.", "Our own script averages the atoms' charges, and gives any maximum of the density on a bond between two like atoms of a non-metal or metalloid to those atoms.", "Electrons between the atoms, as in an electride, count as an atom's unless the density has a maximum there.", "The values leave out spin–orbit coupling."], "structure": {"cell": {"a": 23.676, "b": 4.844, "c": 8.315}, "sites": [["Sr", "4c", 0.0024, 0.25, 0.2139], ["Sr", "4c", 0.1661, 0.25, 0.2927], ["Sr", "4c", 0.3333, 0.25, 0.2082], ["Au", "4c", 0.0927, 0.25, 0.9146], ["Au", "4c", 0.2401, 0.25, 0.9138], ["Au", "4c", 0.4327, 0.25, 0.9158], ["Sn", "4c", 0.0665, 0.25, 0.5887], ["Sn", "4c", 0.269, 0.25, 0.5829], ["Sn", "4c", 0.3982, 0.25, 0.5842]], "relaxed_in": "r²SCAN", "starting_structure": "a measured one from the Crystallography Open Database"}, "values": {"mean_charges_e": {"Sr": 1.4, "Au": -1.13, "Sn": -0.27}, "charges_of_unlike_sites_e": {"Au1": -1.12, "Au2": -1.08, "Au3": -1.17}, "mean_basin_volumes_Å3": {"Sr": 19.4, "Au": 31.1, "Sn": 29.0}}, "ground_state": {"method": "r²SCAN", "program": "our DFT code", "energy_above_hull_meV_per_atom": 0, "magnetic_order": "none"}, "run_times": {"this_property": ["Our DFT code, r²SCAN single point with Bader charges (36 atoms, 100 k-points): 73 s on 16 vCPUs (AMD EPYC)."]}}